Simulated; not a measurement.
{"formula": "Sn3B4O9", "space_group": "P2_1/c", "property": "spin–orbit splittings at the band edges", "method": {"name": "r²SCAN with spin–orbit coupling", "program": "dft", "known_error": "In our tests on 11 semiconductors with no atom heavier than tellurium, r²SCAN's split-off energies were typically 5% under the measured ones (in Carrier and Wei, arXiv:cond-mat/0403409), while its gaps are usually too narrow, and its spin splittings have had only one test against measurement (Sakano et al., arXiv:1205.3005)."}, "notes": ["The bands, and so the gap, were made self-consistent with spin–orbit coupling, with no atom moved.", "The crystal has an inversion, which with time reversal keeps every level twofold, so no band's spins are split.", "Coordinates of k are in the reciprocal axes of the conventional cell.", "The remaining notes are on the crystal's structure and ground state.", "The gap in r²SCAN is typically 20 to 30% too narrow, by our tests."], "values": {"r²SCAN_gap_without_the_coupling_eV": 3.12, "r²SCAN_gap_with_the_coupling_eV": 3.11, "valence_top_at": "Γ", "conduction_bottom_at": "near k = (0.12, 0, 0)", "valence_spin_splitting_meV": 0, "valence_spin_splitting_coefficient_α_eV_Å": 0, "conduction_spin_splitting_meV": 0, "conduction_spin_splitting_coefficient_α_eV_Å": 0}, "structure": {"cell": {"a": 7.689, "b": 12.157, "c": 10.762, "beta": 122.63}, "sites": [["Sn", "4e", 0.0258, 0.1465, 0.3688], ["Sn", "4e", 0.2985, 0.1126, 0.8426], ["Sn", "4e", 0.3503, 0.6676, 0.9501], ["B", "4e", 0.0415, 0.2107, 0.1126], ["B", "4e", 0.2427, 0.0415, 0.1538], ["B", "4e", 0.2967, 0.6733, 0.6441], ["B", "4e", 0.3793, 0.2196, 0.1251], ["O", "4e", 0.0475, 0.7423, 0.8078], ["O", "4e", 0.0828, 0.0951, 0.151], ["O", "4e", 0.0926, 0.7294, 0.548], ["O", "4e", 0.2402, 0.2305, 0.6647], ["O", "4e", 0.2677, 0.5667, 0.6882], ["O", "4e", 0.3027, 0.2481, 0.4699], ["O", "4e", 0.378, 0.0995, 0.1328], ["O", "4e", 0.4014, 0.6761, 0.5663], ["O", "4e", 0.4068, 0.7388, 0.7863]], "relaxed_in": "r²SCAN", "starting_structure": "a calculated one from the Open Quantum Materials Database"}, "ground_state": {"method": "r²SCAN", "program": "dft", "energy_above_hull_meV_per_atom": 0, "magnetic_order": "none"}, "notes_on_the_results": {"notes": ["Without the coupling, neither edge is a threefold level that lies clear of the other bands, so no split-off energy is given."]}, "run_times": {"this_property": ["r²SCAN+SOC single point with band energies (64 atoms, 12 k-points, with a search for the band edges over many further k-points): 82 s on 16 vCPUs (AMD EPYC)."]}}